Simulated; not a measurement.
{"fragment": "chd", "formula": "C6H8", "covered_by": "H*, 12 in the cell, or 11.9 a nm²", "abbreviations": {"chd": "1,3-cyclohexadiene, C6H8"}, "face": "Rh(111)", "about": "Part of a network of reactions for the thermal atomic layer deposition of Rh on itself. The slab was cut from the crystal at rev-vdW-DF2's lattice (a = 3.811 Å), and is 6.6 Å thick, with its lowest 50% of atoms held. In rev-vdW-DF2's tests of this slab with Cl, CO and an adatom, a finer k-mesh than the energies' moved an energy of adsorption by up to 0.01 eV (0.6%), a wider cell (where the site was the same) by 0.04 eV (2.1%), and more held layers by 0.06 eV (3.0%), where the percentages are of those energies' mean size. The clean slab has no moment in rev-vdW-DF2, but r²SCAN+rVV10 has a magnetic state that is 3 meV an atom lower, which isn't used.", "method": "Plane-wave PAW DFT in our DFT code. rev-vdW-DF2 made the structures and vibrations, from starts that learned potentials proposed, and r²SCAN+rVV10, optB88-vdW and RPBE are single points on those structures. optB88-vdW is close kin to rev-vdW-DF2, so their agreement shows little. RPBE has no dispersion, so it binds large fragments too weakly, to the slab and to each other. A star marks what is adsorbed. Energies are electronic, with no zero-point energy unless they say so. PET-MAD ran with D3 dispersion. The slab is Rh64, with its lowest 32 atoms held, in a cell of 1.01 nm² by 25 Å, with a dipole correction. Its k-mesh is 2×2 shifted for structures and 3×3 shifted for energies, which are extrapolated from a Gaussian smearing of 0.2 eV. Each energy had a search for lower electronic states. rev-vdW-DF2's also tested for a magnet, and the other methods have spin only where it found one. In a bond or a structure the slab's atoms are marked (s) and the layer's (l), and z is from the slab's highest atom under the layer alone. Atoms count as bonded within 1.22 times the sum of their covalent radii plus 0.1 Å, and hollows of different stacking aren't told apart. Wavenumbers are with the slab held still, so by the reduced mass the stretch of a bond to one of its atoms is too low, by up to about half where that atom is much the lighter. The layer is held still too, so the stretch of a heavy atom's bond to one of its light atoms can be several times too low. The layer's copies are spectators, and whatever the equation names is added to them. Every structure has that same count, which stay whole on the slab but are arranged anew, and its energy is taken against the layer alone, as its own search arranged it, which needn't be the lowest way. What is added can squeeze the spectators into the rest of a small cell, which can cost more than on a wide face at this coverage. Only a metal atom that is added, bare or in a complex, may bond to spectators, and not if one of its ligands is their like. Any other bond to one counts as another species, and so as another step. Whether such a layer would form, or last at a process's temperature, isn't tested here.", "the_layer_alone_in_rev-vdW-DF2": {"copies_by_their_bonds": {"H to 3 Rh": 12}}, "known_errors": ["Against 9 binding energies of H, O and small molecules on Ru, Rh and Ir, derived from measurements, the mean absolute error was 0.33 eV (29% of the mean size) in rev-vdW-DF2, 0.49 (43%) in r²SCAN+rVV10, 0.33 (29%) in optB88-vdW and 0.29 (25%) in RPBE. In rev-vdW-DF2, all of them were too strong. RPBE's error is mostly that of NH₃ and two alkanes, which it binds too weakly or not at all. In rev-vdW-DF2, 7 differences between them of over 0.2 eV (0.61 on average) were 25% off, and 100% had the right sign. So rev-vdW-DF2 missed our pass mark (0.2 eV and 25%, with differences under 50% off and 85% right in sign). Trends between faces are barely tested. No measured case had a halogen, a precursor or a large ligand, or was on Mo or a compound.", "That check is of clean faces. Among spectators only two values were checked, water's binding among O on Ru and CO's barrier to burning among O on Rh (with 0.44 of a layer, against the measured 0.5), and the mean absolute error was 0.18 eV (20% of the mean size) in rev-vdW-DF2, 0.33 (37%) in r²SCAN+rVV10, 0.18 (21%) in optB88-vdW and 0.27 (30%) in RPBE. These are too few for a pass.", "A lower arrangement may exist. A fragment that is no step's reactant has seldom had such a start.", "Of 161 random states and tops on covered faces, a search twice as long from another seed found one lower by over 0.1 eV for 29 (18%), by 1.12 eV at most, and only a higher one for 25. It found one for 1 of the 2 that had none.", "In 14 random cases with no spin in the narrower cells, VASP's r²SCAN+rVV10 gave the saddles' heights over their two ends within 0.008 eV of this program's on average (1.0% of their mean size), and 0.04 eV at worst."], "search": "The learned potential PET-MAD relaxed 72 starts, and then 32 changes to the lowest. Some were set aside, as it broke up (3 starts). Another learned potential relaxed the lowest again. DFT relaxed 3 of the proposed structures.", "reaction": "chd(g) → chd*", "its_energy_eV": {"covered": {"rev-vdW-DF2": -1.94, "r²SCAN+rVV10": -2.34, "optB88-vdW": -1.85, "RPBE": -0.18, "range": "2.16 eV, 137% of their mean size (0.49 eV without RPBE)", "signs": "agree"}, "clean": {"rev-vdW-DF2": -2.4, "r²SCAN+rVV10": -2.81, "optB88-vdW": -2.3, "RPBE": -0.7}}, "rise_from_the_clean_face_eV": {"rev-vdW-DF2": 0.46, "r²SCAN+rVV10": 0.47, "optB88-vdW": 0.45, "RPBE": 0.52, "range": "0.07 eV, 15% of their mean size (0.02 eV without RPBE)", "signs": "agree"}, "in_rev-vdW-DF2": {"bonded": "C to 1 Rh (×4)", "bonded_on_the_clean_face": "C to 1 Rh (×4)", "bonds_to_the_slab_Å": {"C1–Rh(s)": [2.27], "C3–Rh(s)": [2.15], "C5–Rh(s)": [2.14], "C13–Rh(s)": [2.19]}, "own_bonds_Å": {"C1–C3": 1.46, "C3–C5": 1.48, "C5–C7": 1.52, "C7–C10": 1.53, "C1–C13": 1.42, "C10–C13": 1.51}, "bader_charge_e": -0.05, "bader_charges_e": {"C1": -0.09, "C3": -0.07, "C5": -0.07, "C7": 0.05, "C10": 0.04, "C13": -0.07}, "work_function_eV": {"the_layer_alone": 5.45, "with_it": 4.47}, "wavenumbers_cm-1": "102 116 139 193 227 302 366 418 512 533 582 731 797 820 833 858 890 923 941 976 1020 1058 1081 1129 1155 1198 1247 1288 1309 1336 1361 1386 1417 1424 2816 2871 2917 2966 2970 2992 3006 3026", "to_the_nearest_spectators_Å": ["H12–H(l) 2.07", "H4–H(l) 2.16", "H12–H(l) 2.31"], "structure_Å": "C1 0.00 0.00 2.13; H2 -1.01 0.40 2.30; C3 0.15 -1.45 2.09; H4 -0.61 -2.03 2.61; C5 1.55 -1.93 2.15; H6 1.59 -3.01 2.37; C7 2.43 -1.15 3.12; H8 3.46 -1.53 3.10; H9 2.04 -1.37 4.14; C10 2.40 0.36 2.90; H11 2.55 0.89 3.86; H12 3.27 0.66 2.29; C13 1.12 0.87 2.29; H14 0.89 1.92 2.49; Rh(s) 0.88 0.60 0.13; Rh(s) -0.43 -1.74 0.04; Rh(s) 2.18 -1.76 0.11; H(l) 3.56 2.19 0.92; H(l) -1.87 -2.54 0.92; H(l) 4.94 -0.22 0.95"}, "run_times": ["a search for a fragment's layers with the learned potential PET-MAD (88 atoms): 686 s on 16 vCPUs (AMD EPYC).", "anneals by molecular dynamics, and relaxations with a learned potential, and not DFT (76 atoms): 61 s on one shared H100.", "relaxations with a learned potential, and not DFT, 2 runs (76 to 90 atoms): 1 s each on one shared H100.", "rev-vdW-DF2 relaxation of a slab in our DFT code, 7 runs (76 to 90 atoms): 27 to 225 s each on 16 vCPUs (AMD EPYC, Intel Xeon).", "rev-vdW-DF2 single point on a slab in our DFT code, with a search for lower electronic states, 4 runs (76 to 90 atoms): 24 to 1,042 s each on 16 vCPUs (AMD EPYC, Intel Xeon).", "a search for a fragment's poses with the learned potential PET-MAD (78 atoms): 771 s on 16 vCPUs (AMD EPYC).", "a search for a fragment's poses among spectators with the learned potential PET-MAD (90 atoms): 426 s on 16 vCPUs (Intel Xeon).", "r²SCAN+rVV10 single point on a slab in our DFT code, with a search for lower electronic states, 2 runs (76 to 90 atoms): 162 to 164 s each on 16 vCPUs (AMD EPYC).", "optB88-vdW single point on a slab in our DFT code, with a search for lower electronic states, 2 runs (76 to 90 atoms): 105 to 218 s each on 16 vCPUs (Intel Xeon).", "RPBE single point on a slab in our DFT code, with a search for lower electronic states, 2 runs (76 to 90 atoms): 54 to 100 s each on 16 vCPUs (AMD EPYC, Intel Xeon).", "rev-vdW-DF2 force constants of an adsorbate by finite differences in our DFT code, 3 runs (90 atoms): 608 to 1,023 s each on 16 vCPUs (AMD EPYC, Intel Xeon)."]}